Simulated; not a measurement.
{"formula": "Ca2IrCuN", "space_group": "P4/mmm", "property": "electric field gradients and quadrupole couplings", "method": {"name": "r²SCAN", "program": "dft", "known_error": "These runs use's own PAW data, which differ from the ground state's."}, "notes": ["The gradients are for atoms at rest. Vzz is the tensor's principal value of largest size. A coupling is the size of eQVzz/h, for the isotope's tabulated quadrupole moment Q (Stone, IAEA, INDC(NDS)-0833, 2021).", "Spin–orbit coupling is left out, which can move the gradients at and beside Ir. In our tests it moved some heavy elements' by next to nothing, and Bi's in Bi₂Se₃ by over half."], "caution": "Some of these results are doubtful; see the notes after them.", "values": {"sites": {"Ca": {"Vzz_1e21_V_per_m2": -4.17, "asymmetry": 0.66, "isotope": "43Ca", "quadrupole_coupling_size_MHz": 4.11, "highest_NQR_line_MHz": 0.841}, "Ir": {"Vzz_1e21_V_per_m2": -54.2, "asymmetry": 0.0, "Vzz_axis": "along c (towards a neighbouring N)", "isotope": "191Ir", "quadrupole_coupling_size_MHz": 1070, "highest_NQR_line_MHz": 535}, "Cu": {"Vzz_1e21_V_per_m2": -0.62, "asymmetry": 0.0, "isotope": "63Cu", "quadrupole_coupling_size_MHz": 3.27, "highest_NQR_line_MHz": 1.64}, "N": {"Vzz_1e21_V_per_m2": -3.36, "asymmetry": 0.0, "isotope": "14N", "quadrupole_coupling_size_MHz": 1.66, "highest_NQR_line_MHz": 1.25}}}, "structure": {"cell": {"a": 4.977, "c": 3.754}, "sites": [["Ca", "2e", 0, 0.5, 0.5], ["Ir", "1a", 0, 0, 0], ["Cu", "1c", 0.5, 0.5, 0], ["N", "1b", 0, 0, 0.5]], "relaxed_in": "r²SCAN", "starting_structure": "a calculated one from the Alexandria database"}, "ground_state": {"method": "r²SCAN", "program": "dft", "energy_above_hull_meV_per_atom": 123, "magnetic_order": "none"}, "notes_on_the_results": {"notes": ["By Löwdin's projections in the DFT code, Ir's d orbitals hold 7.81 electrons, and dxy + dx²−y² − (dxz + dyz)/2 − dz² is +0.89, with z along the axis of Vzz. These counts move charge from anions to cations, so they compare only between sites with like neighbours, and to about 0.03 electron. A positive imbalance makes Vzz more positive, but uneven p orbitals, which aren't counted, often outweigh it.", "The gradient at Ir is less sure than the known error says.", "At Ca, Cu and N, a coarser mesh of k-points may change the gradient by up to a quarter, or by 0.04 × 10²¹ V/m² where it is small."]}, "run_times": {"this_property": ["r²SCAN single point with electric field gradients (5 atoms, 4,312 k-points): 47 s on 4 vCPUs (Intel Xeon).", "r²SCAN single point with electric field gradients on a coarser k-mesh as a check (5 atoms, 1,944 k-points): 10 s on 4 vCPUs (Intel Xeon).", "r²SCAN single point (5 atoms, 882 k-points): 10 s on 4 vCPUs (AMD EPYC).", "Together these used 4.5 vCPU-minutes."]}}